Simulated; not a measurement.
{"series": "Reduction of Ce(IV) with 1 × L, at a net charge of +2, to Ce(III), with no proton", "what_changes": "the ligand L", "about": "These values are gathered from the members' own records, and the series may have further members that aren't given here. A pair of members is compared in the methods that have both. The methods disagree on it if two put it in opposite orders, each by more than any stated margin, and it's otherwise too close to tell if one is within that margin. Signs are counted likewise. A percentage is null where the mean size is within the margin. Agreement between methods doesn't show that they're right.", "quantities": [{"quantity": "standard potential against the hydrogen electrode, in V, with 12 outer waters", "methods_and_checks": ["Single points in def2-TZVPD and SMD water, with any CCSD(T) in a local approximation (DLPNO) and near its basis limit, on B3LYP-D4's structures and vibrations of the lowest forms that a learned potential proposed, at 25 °C. Any CCSD(T) has ωB97M-V's outer waters. All methods share their arrangements, which scatter by about 6 kJ/mol a solute, so small differences between members may be chance. Against 76 potentials that were measured, or follow from measured constants, ωB97M-V's values with 12 outer waters were 0.20 V off on average (34% of their mean size), with a mean error of +0.12. The other methods' average misses were: PBE0-D3(BJ) 0.19, r²SCAN-D4 0.31, CCSD(T) 0.08 (on 12). Between like-charged cases that differ only in the ion or the ligand, the 104 changes were off by 35% of their measured mean size, and 96% of the 83 of 0.2 V or more had the right sign. Within one oxidation state, the 46 changes were off by 14% of their measured mean size, and 100% of the 35 of 0.2 V or more had the right sign. The check of ωB97M-V, whose marks were 0.3 V, 50% and 85%, was passed."], "members": [{"member": "1-hydroxyethane-1,1-diphosphonate", "note": "[Ce(C₂H₆O₇P₂)(H₂O)₇]²⁺ + e⁻ ⇌ [Ce(C₂H₆O₇P₂)(H₂O)₆]⁺ + H₂O.", "ωB97M-V": 1.96, "PBE0-D3(BJ)": 2.05, "r²SCAN-D4": 0.93}, {"member": "L-tartrate", "note": "[Ce(C₄H₄O₆)(H₂O)₆]²⁺ + e⁻ ⇌ [Ce(C₄H₄O₆)(H₂O)₆]⁺.", "ωB97M-V": 1.69, "PBE0-D3(BJ)": 1.63, "r²SCAN-D4": 0.62}, {"member": "malonate", "note": "[Ce(C₃H₃O₄)(OH)(H₂O)₆]²⁺ + H₂O + e⁻ ⇌ [Ce(C₃H₂O₄)(H₂O)₈]⁺.", "ωB97M-V": 1.75, "PBE0-D3(BJ)": 1.71, "r²SCAN-D4": 0.83}, {"member": "oxalate", "note": "[Ce(C₂O₄)(H₂O)₆]²⁺ + H₂O + e⁻ ⇌ [Ce(C₂O₄)(H₂O)₇]⁺.", "ωB97M-V": 1.78, "PBE0-D3(BJ)": 1.71, "r²SCAN-D4": 0.73}, {"member": "sulfate", "note": "[Ce(SO₄)(H₂O)₇]²⁺ + e⁻ ⇌ [Ce(SO₄)(H₂O)₇]⁺.", "ωB97M-V": 2.02, "PBE0-D3(BJ)": 2.11, "r²SCAN-D4": 1.0}], "agreement": {"margin": 0.05, "all methods": {"on_each_member's_sign": {"agree": 5, "disagree": 0}, "on_each_pair's_order": {"agree": 9, "disagree": 0, "too_close_to_tell": 1}}, "PBE0-D3(BJ) against ωB97M-V": {"on_each_member's_sign": {"agree": 5, "disagree": 0}, "on_each_pair's_order": {"agree": 9, "disagree": 0, "too_close_to_tell": 1}, "mean_difference": 0.002, "mean_absolute_difference_as_percent_of_the_mean_size": 3.8, "mean_absolute_difference_in_changes_between_members_as_percent_of_their_mean_size": 54.0}, "r²SCAN-D4 against ωB97M-V": {"on_each_member's_sign": {"agree": 5, "disagree": 0}, "on_each_pair's_order": {"agree": 9, "disagree": 0, "too_close_to_tell": 1}, "mean_difference": -1.02, "mean_absolute_difference_as_percent_of_the_mean_size": 55.3, "mean_absolute_difference_in_changes_between_members_as_percent_of_their_mean_size": 37.9}}}, {"quantity": "standard potential against the hydrogen electrode, in V, with no outer waters", "methods_and_checks": ["Single points in def2-TZVPD and SMD water, with any CCSD(T) in a local approximation (DLPNO) and near its basis limit, on B3LYP-D4's structures and vibrations of the lowest forms that a learned potential proposed, at 25 °C. Each species' form was chosen by ωB97M-V, allowing for outer waters, and so needn't be its lowest without them, or in another method. Against 76 potentials that were measured, or follow from measured constants, ωB97M-V's values with no outer waters were 0.47 V off on average (83% of their mean size), with a mean error of +0.43. The other methods' average misses were: PBE0-D3(BJ) 0.36, r²SCAN-D4 0.27, LC-ωPBE-D3(BJ) 0.44, CCSD(T) 0.29 (on 12). Between like-charged cases that differ only in the ion or the ligand, the 104 changes were off by 29% of their measured mean size, and 99% of the 83 of 0.2 V or more had the right sign. Within one oxidation state, the 46 changes were off by 18% of their measured mean size, and 100% of the 35 of 0.2 V or more had the right sign. The check of ωB97M-V, whose marks were 0.3 V, 50% and 85%, was missed."], "members": [{"member": "1-hydroxyethane-1,1-diphosphonate", "note": "[Ce(C₂H₆O₇P₂)(H₂O)₇]²⁺ + e⁻ ⇌ [Ce(C₂H₆O₇P₂)(H₂O)₆]⁺ + H₂O.", "ωB97M-V": 2.16, "PBE0-D3(BJ)": 1.96, "r²SCAN-D4": 0.98, "LC-ωPBE-D3(BJ)": 2.5}, {"member": "L-tartrate", "note": "[Ce(C₄H₄O₆)(H₂O)₆]²⁺ + e⁻ ⇌ [Ce(C₄H₄O₆)(H₂O)₆]⁺.", "ωB97M-V": 2.12, "PBE0-D3(BJ)": 1.89, "r²SCAN-D4": 0.97, "LC-ωPBE-D3(BJ)": 2.32}, {"member": "malonate", "note": "[Ce(C₃H₃O₄)(OH)(H₂O)₆]²⁺ + H₂O + e⁻ ⇌ [Ce(C₃H₂O₄)(H₂O)₈]⁺.", "ωB97M-V": 1.93, "PBE0-D3(BJ)": 1.71, "r²SCAN-D4": 0.85, "LC-ωPBE-D3(BJ)": 2.1}, {"member": "oxalate", "note": "[Ce(C₂O₄)(H₂O)₆]²⁺ + H₂O + e⁻ ⇌ [Ce(C₂O₄)(H₂O)₇]⁺.", "ωB97M-V": 2.18, "PBE0-D3(BJ)": 1.9, "r²SCAN-D4": 0.99, "LC-ωPBE-D3(BJ)": 2.39}, {"member": "sulfate", "note": "[Ce(SO₄)(H₂O)₇]²⁺ + e⁻ ⇌ [Ce(SO₄)(H₂O)₇]⁺.", "ωB97M-V": 2.3, "PBE0-D3(BJ)": 2.19, "r²SCAN-D4": 1.11, "LC-ωPBE-D3(BJ)": 2.65}], "agreement": {"margin": 0.05, "all methods": {"on_each_member's_sign": {"agree": 5, "disagree": 0}, "on_each_pair's_order": {"agree": 7, "disagree": 0, "too_close_to_tell": 3}}, "PBE0-D3(BJ) against ωB97M-V": {"on_each_member's_sign": {"agree": 5, "disagree": 0}, "on_each_pair's_order": {"agree": 7, "disagree": 0, "too_close_to_tell": 3}, "mean_difference": -0.208, "mean_absolute_difference_as_percent_of_the_mean_size": 9.7, "mean_absolute_difference_in_changes_between_members_as_percent_of_their_mean_size": 46.3}, "r²SCAN-D4 against ωB97M-V": {"on_each_member's_sign": {"agree": 5, "disagree": 0}, "on_each_pair's_order": {"agree": 7, "disagree": 0, "too_close_to_tell": 3}, "mean_difference": -1.16, "mean_absolute_difference_as_percent_of_the_mean_size": 54.2, "mean_absolute_difference_in_changes_between_members_as_percent_of_their_mean_size": 32.5}, "LC-ωPBE-D3(BJ) against ωB97M-V": {"on_each_member's_sign": {"agree": 5, "disagree": 0}, "on_each_pair's_order": {"agree": 8, "disagree": 0, "too_close_to_tell": 2}, "mean_difference": 0.254, "mean_absolute_difference_as_percent_of_the_mean_size": 11.9, "mean_absolute_difference_in_changes_between_members_as_percent_of_their_mean_size": 62.5}}}]}